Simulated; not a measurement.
{"title": "Selective deposition: Ru(EtCp)₂ [bis(ethylcyclopentadienyl)ruthenium] on a layer of the inhibitor aniline on dried amorphous SiO₂, with strained, exposed Si and 1.4 free OH per nm²", "layer": {"each_molecule_binds_by": "aniline → C₆H₆N* + H*", "molecules_in_the_full_cell": 2, "molecules_per_nm2": 1.4, "note": "The layer is taken as given here, whether or not it would form and last at a process's temperature."}, "notation": "A star marks what is bound to the surface, and an inhibitor's group is written as its formula in square brackets.", "series": [{"series": "Selective deposition: Ru(EtCp)₂ [bis(ethylcyclopentadienyl)ruthenium] on a layer of aniline on each surface", "what_changes": "the surface"}, {"series": "Selective deposition: each precursor on a layer of aniline on dried amorphous SiO₂, with strained, exposed Si and 1.4 free OH per nm²", "what_changes": "the precursor"}, {"series": "Selective deposition: Ru(EtCp)₂ [bis(ethylcyclopentadienyl)ruthenium] on a layer of each inhibitor on dried amorphous SiO₂, with strained, exposed Si and 1.4 free OH per nm²", "what_changes": "the inhibitor"}], "method": {"slab": "The slab was cut from a glass that the learned potential PET-MAD-S 1.6 quenched from the melt, and that r²SCAN+rVV10 relaxed to zero stress. Its lower part is held, and the cut bonds there are capped with H or OH. That potential chose which silanols to condense, and annealed the top, and r²SCAN+rVV10 then chose among several forms. Learned potentials proposed the layer's packing. For this record DFT relaxed all but the 34 held atoms of the slab's 123 (Si₂₉C₁₂H₂₂N₂O₅₈), in a periodic cell of 12.05 by 12.04 Å at 91° (1.45 nm²) that is 30 Å high. Those atoms and that height are the full layer's.", "dft": "Plane-wave PAW DFT, with a cutoff of 540 eV (around which the plane waves fade out), the Γ point alone, Gaussian smearing of 0.01 eV and a dipole correction. Each gas is one molecule in a box, at the same cutoff. Structures were converged on r²SCAN+rVV10's own forces, to 0.05 eV/Å, or at worst 0.1, unless a doubt says otherwise, by our optimiser, in which a learned potential only chooses the next point. Each energy is then a single point with a search for lower electronic states, magnetic ones included. The values in HSE06-D3(BJ), optB88-vdW, rev-vdW-DF2 and ωB97M-V are such single points on r²SCAN+rVV10's structures, and not those methods' own minima or saddles.", "search": "The structures were proposed by the potential PET-MAD (PET-MAD-S 1.6, learned from r²SCAN without spin), with D3(BJ) added. For binding, the whole precursor was dropped on the layer from up to 32 starts, and the lowest were briefly annealed with the layer. A reaction's own start counts as bound too, unless the potential's way in to it has a hump that would hinder it. A lower start behind such a hump is noted, or listed as a reaction if it binds by over 1.8 eV. Each search's energies count from the lowest, in DFT, of a few forms of the layer alone, among them any lower one that it had itself made. These reactions were searched, unless a note says otherwise: up to three sorts with the face itself, at the roomiest places that the layer leaves, and the likeliest of a few sorts of attack on the inhibitor. For each, the precursor was lowered into the layer from up to 32 starts, held with its bonds half made, and annealed. The lowest structures were climbed to saddles, or scanned along those bonds. Where the top was low, the precursor was also drawn back out by stages, to look for a higher point on its way in. DFT then converged the best path's top and its products, but didn't follow the path between them. A saddle has a negative curvature in DFT along the reacting bonds, and may have soft unstable motions besides. Where none was reached, the top is a structure that springs held, without the springs' energy, which can lie above or below the true saddle. Where the way in has a top too, the values are for the one whose free energy at 500 K is estimated to be higher, and each rate takes whichever is higher by its own method and temperature. A second learned potential also annealed some of the best structures, and its structure is used where DFT found that clearly lower. A lower pose or path, or another reaction altogether, may exist.", "states": "All of these are r²SCAN+rVV10's, unless a key names another method. An atom's number is its place in the cell, and a bonded neighbour is any atom within about 1.3 times the sum of the covalent radii, which at a saddle can be a mere contact. Energies count from the surface before the step, with any arriving gas far away. A slab's gap and edges are those of the whole thin slab at its k-points, surface states and underside included, so they aren't the material's own. The dipole is the whole cell's, and is positive where its positive end is on top. The room above a site is the mean distance to the inhibitors' nearest heavy atom from points 1.5, 3 and 4.5 Å above it, each counted up to 6 Å. Positions are those of the precursor and the atoms that hold it, with the vacuum along +z.", "rates": "Rates are by transition-state theory, from each named method's energies on r²SCAN+rVV10's structures, with a value for each temperature. The spread is the range of the methods' logarithms. rev-vdW-DF2 and optB88-vdW are close kin, so their agreement shows little. Gases are ideal, with their translation, rigid rotation, symmetry number and spin. Estimated vibrations come from a rule of ours, which turns a gas's rigid motions into soft vibrations and is fitted to calculated ones, so their prefactors are only typical ones. On 919 calculated states, most of them outside that fit, it misses the free energy's thermal part by 12% on average (about 13-fold in a rate at 280 °C), and by far more with bulky ligands, so it's shifted to match a like calculated state where there is one. For a bulky precursor that is bonded or reacting on an insulator's layer, that shift instead comes from fits of ours to how tightly its structure is held, made on about 4,000 calculated states. With each face left out in turn, they miss those states' thermal part by 5% on average (about threefold in a rate at 250 °C). They're less sure in the most crowded states, and at a top that is no saddle. Every site is taken to cover 0.2 nm², to match the calculated one, to ignore its neighbours and to trap each molecule that strikes it while it's empty. Desorption follows from that by detailed balance. “At once” marks a constant over kT/h, about 10¹³ s⁻¹, where this theory fails and no spread is given. A reaction's rate is how fast an unreacted site is converted for good, if that were its only reaction. A product can fall back until its by-product leaves, or until a further step uses it up, which is assumed to take a second. Only the time that a site spends unreacted is counted, so a rate can exceed that step's. The rate includes the wait for a molecule, so it can't exceed the collisions, and methods that all reach that limit may still differ on the barrier. Tunnelling, other conformers and a weakly bound molecule's free gliding are left out, so the spread isn't the whole error. These are single steps on an ideal face, and not rates of growth."}, "known_errors": ["This method's transition states missed our check against measurements: r²SCAN+rVV10 put 18 of 19, mostly of small molecules on silicon and metals, lower against the gas than experiments do, and was off by 0.38 eV on average (76% of their mean size, or 3.7 decades in a rate at 250 °C), and rev-vdW-DF2 by 0.30 eV (59%). A second check judged r²SCAN+rVV10's mean errors by pass marks that we fixed beforehand. Its measurements are mostly of small molecules, and its desorptions mostly of weakly bound ones, near 200 K. The 55 free-energy barriers to desorption from metals were 22% off, mostly too high, which passes, but is no better than guessing one value for all (rev-vdW-DF2 was 30% off, mostly too low, and misses). Without Au and Ag r²SCAN+rVV10's error is 32%, which would miss. The 31 on bare oxides and graphite were 18% off, which passes (rev-vdW-DF2 was 29% off, and misses). The 20 prefactors of desorption were 1.5 decades off, mostly too high, which only just passes, but is no better than guessing one value for all. The 16 free-energy barriers to a first reaction on metals were 26% off, mostly too low, which misses (rev-vdW-DF2 was 26% off, mostly too low, and misses). The 14 free-energy barriers to a layer's decomposition on metals were 51% off, mostly too high, which misses, and is no better than guessing one value for all (rev-vdW-DF2 was 50% off, and misses). The worst was four times too high, in a perfect layer that left its fragments no free site, and 3 more layers gave no value. The 10 chances that a precursor reacts at a collision were 4.2 decades off, too high in 8, which misses, and is no better than guessing one value for all (rev-vdW-DF2 was 4.0 decades off, too high in 8, and misses). About half of those references are our estimates from the dose that saturates a face, whereas the calculation is for its best site. The 12 chances that H₂ or CH₄ reacts at a collision with a metal were 1.6 decades off, too high in 12, which passes (rev-vdW-DF2 was 1.0 decades off, too high in 10, and passes). The 43 full layers' densities were 27% off, which misses. On metals the outcome was right for 42 of 43 molecules that react on heating, and 18 of 27 that leave whole, which misses. Another 5 of its slowest cases hadn't ended. No rate was checked for a precursor of Mo, Ru or Hf, on a native oxide, or for any precursor on a layer.", "The layer is one packing in a small periodic cell, on an ideal slab, and a missing molecule repeats in every cell. A real layer has a range of gaps, and boundaries and dirt, and can spread aside to make room. A co-reactant can also change it, as by hydrolysing a silane's remaining ligands. So these numbers don't say whether a real film grows. No barrier in a layer has been checked against a measurement.", "Forty cases on layers were searched again, from another seed and with twice the effort. In r²SCAN+rVV10, 76 bound states moved by 0.06 eV on average (5% of the binding), and three were lower by 0.2 to 0.9 eV. 126 reactions' tops moved by 0.15 eV (13% of their mean distance from the gas's level): 12 were lower by 0.2 to 1.3 eV, and 14 higher by 0.2 to 1.0. So the fastest rate at 250 °C moved over a hundredfold on 17 of 75 faces. Both searches share their potentials and their rules for sites, and can miss the same path.", "Outside the rates, energies are electronic ones, extrapolated to no smearing, with no zero-point, thermal or entropy terms and no spin–orbit coupling. They hold for this slab and coverage, and the slab's size wasn't varied for this case.", "These are calculated steps on ideal slabs, and no forecast of whether or where a film grows, even where the methods agree. A rule that we built on such steps called 22 of 50 published cases of selective deposition rightly (44%), where always saying “no selectivity” gets 25.", "The dried SiO₂ slab isn't in its lowest form. The values here count from the slab as it was prepared, unless they say otherwise."], "doubts": ["This is one patch of 1.5 nm² of one glass, whose sites differ from each other and from other patches'. It has strained small rings, and hollows about 5 Å deep. Its two silanols are a vicinal pair, with no hydrogen bond. One top Si is strongly flattened, and may be unusually reactive."], "on_the_full_layer": {"the_layer_alone": {"room_above_the_roomiest_site_Å": 4.6, "gap_eV": {"r²SCAN+rVV10": 4.04, "HSE06-D3(BJ)": 4.71}, "band_edges_from_the_vacuum_eV": {"r²SCAN+rVV10": {"highest_filled": -5.55, "lowest_empty": -1.51}, "HSE06-D3(BJ)": {"highest_filled": -5.99, "lowest_empty": -1.28}}, "dipole_e_Å": -0.2}, "binding": {"value": {"quantity": "adsorption energy of the whole precursor, which is negative where it binds", "eV": {"r²SCAN+rVV10": -0.97, "HSE06-D3(BJ)": -1.06, "optB88-vdW": -1.22, "rev-vdW-DF2": -0.85, "ωB97M-V": -1.09}, "agreement": "The slab's 5 methods with dispersion agree on the sign, and span 0.37 eV, or 38% of r²SCAN+rVV10's value."}, "held_by": "no bond or hydrogen bond, going by distances", "shortest_distances_Å": {"its C to the face's H": 2.08}, "height_of_its_Ru_above_the_undisturbed_layer's_highest_heavy_atom_Å": 1.0, "bader_charge_of_the_bound_molecule_e": 0.06}, "reactions": [{"sort": "a reaction in which the face's O–Si bond parts", "equation": "Ru(EtCp)₂ → RuC₁₄H₁₇* + H*", "outcome": "DFT converged a saddle, which in the learned potential leads from the whole precursor to the products. On the way in between the inhibitors, the potential found no hump that lay above both its own top of the reaction and a level 1.1 eV under the gas.", "values": [{"quantity": "energy of the saddle, from the layer and the gas apart", "eV": {"r²SCAN+rVV10": 1.43, "HSE06-D3(BJ)": 1.46, "optB88-vdW": 1.13, "rev-vdW-DF2": 1.37, "ωB97M-V": 1.58}, "agreement": "The slab's 5 methods with dispersion agree on the sign, and span 0.45 eV, or 31% of r²SCAN+rVV10's value."}, {"quantity": "barrier, from the bound precursor to the saddle", "eV": {"r²SCAN+rVV10": 2.4, "HSE06-D3(BJ)": 2.51, "optB88-vdW": 2.35, "rev-vdW-DF2": 2.22, "ωB97M-V": 2.67}, "agreement": "The slab's 5 methods with dispersion span 0.45 eV, or 19% of r²SCAN+rVV10's value."}, {"quantity": "reaction energy with all the products on the surface, from the layer and the gas apart", "eV": {"r²SCAN+rVV10": 0.38, "HSE06-D3(BJ)": 0.3, "optB88-vdW": 0.12, "rev-vdW-DF2": 0.43, "ωB97M-V": 0.3}, "agreement": "The slab's 5 methods with dispersion agree on the sign, and span 0.31 eV, or 82% of r²SCAN+rVV10's value."}], "states": [{"state": "the reaction's top", "energy_eV": 1.43, "lengths_Å": {"H140–O80": 1.36, "C131–Si79": 1.95, "O80–Si79": 1.82, "C131–H140": 2.02}, "height_of_its_Ru_above_the_undisturbed_layer's_highest_heavy_atom_Å": 0.4, "bonded_neighbours_Å": {"Si79": "O70 1.64, O94 1.66, O68 1.78, O80 1.82, C131 1.95", "O80": "Si75 1.63, Si79 1.82", "C131": "C130 1.43, C125 1.45, Si79 1.95, Ru124 2.21", "H140": "Ru124 1.75"}, "bader_charges_e": {"Si79": 3.29, "O80": -1.58, "C131": -0.55, "H140": 0.31}, "gap_eV": {"r²SCAN+rVV10": 3.7, "HSE06-D3(BJ)": 4.44}, "dipole_e_Å": 0.57}, {"state": "the products on the surface", "energy_eV": 0.38, "lengths_Å": {"H140–O80": 0.97, "C131–Si79": 1.85, "O80–Si79": 3.81, "C131–H140": 2.4}, "height_of_its_Ru_above_the_undisturbed_layer's_highest_heavy_atom_Å": 0.4, "bonded_neighbours_Å": {"Si79": "O94 1.62, O70 1.63, O68 1.65, C131 1.85", "O80": "H140 0.97, Si75 1.59", "C131": "C125 1.44, C130 1.45, Si79 1.85, Ru124 2.21", "H140": "O80 0.97"}, "bader_charges_e": {"Si79": 3.25, "O80": -1.48, "C131": -0.84, "H140": 0.61}, "gap_eV": {"r²SCAN+rVV10": 3.74, "HSE06-D3(BJ)": 4.47}, "dipole_e_Å": 0.09}], "positions_Å": {"the reaction's top": "O68 11.77 6.10 13.43; O70 9.90 5.92 15.05; Si75 13.21 8.42 14.31; Si79 11.53 5.98 15.20; O80 12.23 7.65 15.37; O94 12.34 4.54 15.32; Ru124 11.02 7.94 18.19; C125 12.64 6.51 17.96; C126 12.27 6.54 19.34; C127 13.14 6.89 20.51; C128 14.23 7.90 20.19; C129 10.90 6.11 19.39; C130 10.47 5.81 18.07; C131 11.53 6.06 17.15; H132 13.61 6.79 17.58; H133 12.51 7.25 21.32; H134 13.60 5.96 20.87; H135 14.91 7.53 19.42; H136 14.82 8.12 21.08; H137 13.80 8.83 19.82; H138 10.30 6.05 20.29; H139 9.49 5.43 17.80; H140 11.68 7.99 16.57; C141 9.35 9.31 17.69; C142 9.61 9.38 19.09; C143 8.63 9.09 20.19; C144 7.56 8.07 19.82; C145 10.95 9.85 19.26; C146 11.53 10.06 17.97; C147 10.53 9.73 17.00; H148 8.44 9.00 17.21; H149 9.19 8.76 21.07; H150 8.15 10.03 20.47; H151 8.02 7.12 19.52; H152 6.95 8.42 18.99; H153 6.90 7.88 20.66; H154 11.45 10.01 20.21; H155 12.52 10.44 17.76; H156 10.63 9.80 15.93"}}, {"sort": "an attack at the inhibitor's own N–H", "equation": "[C₆H₅N]H* + Ru(EtCp)₂ → [C₆H₅N]Ru(EtCp)* + EtCpH", "outcome": "DFT converged a saddle, which in the learned potential leads from the whole precursor to the products. On the way in between the inhibitors, the potential found no hump that lay above both its own top of the reaction and a level 1.1 eV under the gas.", "values": [{"quantity": "energy of the saddle, from the layer and the gas apart", "eV": {"r²SCAN+rVV10": 1.9, "HSE06-D3(BJ)": 2.09, "optB88-vdW": 1.61, "rev-vdW-DF2": 1.95, "ωB97M-V": 2.19}, "agreement": "The slab's 5 methods with dispersion agree on the sign, and span 0.58 eV, or 31% of r²SCAN+rVV10's value."}, {"quantity": "barrier, from the bound precursor to the saddle", "eV": {"r²SCAN+rVV10": 2.87, "HSE06-D3(BJ)": 3.15, "optB88-vdW": 2.83, "rev-vdW-DF2": 2.81, "ωB97M-V": 3.27}, "agreement": "The slab's 5 methods with dispersion span 0.46 eV, or 16% of r²SCAN+rVV10's value."}, {"quantity": "reaction energy with all the products on the surface, from the layer and the gas apart", "eV": {"r²SCAN+rVV10": 0.9, "HSE06-D3(BJ)": 1.12, "optB88-vdW": 0.58, "rev-vdW-DF2": 0.95, "ωB97M-V": 1.11}, "agreement": "The slab's 5 methods with dispersion agree on the sign, and span 0.54 eV, or 60% of r²SCAN+rVV10's value."}, {"quantity": "reaction energy with its last product in the gas, from the layer and the gas apart", "eV": {"r²SCAN+rVV10": 1.9, "HSE06-D3(BJ)": 1.99, "optB88-vdW": 1.66, "rev-vdW-DF2": 1.86, "ωB97M-V": 2.06}, "agreement": "The slab's 5 methods with dispersion agree on the sign, and span 0.40 eV, or 21% of r²SCAN+rVV10's value."}], "states": [{"state": "the reaction's top", "energy_eV": 1.9, "lengths_Å": {"H117–C125": 1.36, "Ru124–N110": 2.31, "N110–H117": 1.33, "Ru124–C125": 3.01, "Ru124–C126": 2.97, "Ru124–C129": 2.39, "Ru124–C130": 2.18, "Ru124–C131": 2.49}, "height_of_its_Ru_above_the_undisturbed_layer's_highest_heavy_atom_Å": 0.3, "bonded_neighbours_Å": {"N110": "H117 1.33, C111 1.42, Si72 1.74, Ru124 2.31", "H117": "N110 1.33, C125 1.36", "Ru124": "8 C at 2.14 to 2.49, N110 2.31", "C125": "H132 1.08, H117 1.36, C126 1.43, C131 1.47"}, "bader_charges_e": {"N110": -1.6, "H117": 0.34, "Ru124": 0.74, "C125": -0.17}, "gap_eV": {"r²SCAN+rVV10": 2.49, "HSE06-D3(BJ)": 3.54}, "dipole_e_Å": 0.11}, {"state": "the products on the surface", "energy_eV": 0.9, "lengths_Å": {"H117–C125": 1.09, "Ru124–N110": 2.2, "N110–H117": 2.4, "Ru124–C125": 2.81, "Ru124–C126": 2.43, "Ru124–C129": 2.21, "Ru124–C130": 2.12, "Ru124–C131": 2.22}, "height_of_its_Ru_above_the_undisturbed_layer's_highest_heavy_atom_Å": 0.2, "bonded_neighbours_Å": {"N110": "C111 1.38, Si72 1.70, Ru124 2.20", "H117": "C125 1.09", "Ru124": "9 C at 2.12 to 2.43, N110 2.20", "C125": "H117 1.09, H132 1.10, C126 1.51, C131 1.51"}, "bader_charges_e": {"N110": -1.67, "H117": 0.02, "Ru124": 0.84, "C125": 0.08}, "gap_eV": {"r²SCAN+rVV10": 2.61, "HSE06-D3(BJ)": 3.51}, "dipole_e_Å": 0.53}, {"state": "the surface without what leaves", "energy_eV": 1.9, "lengths_Å": {"Ru124–N110": 2.07}, "height_of_its_Ru_above_the_undisturbed_layer's_highest_heavy_atom_Å": -0.1, "bonded_neighbours_Å": {"N110": "C111 1.40, Si72 1.70, Ru124 2.07", "Ru124": "N110 2.07, C145 2.10, C142 2.11, C146 2.11, C147 2.13, C141 2.17, C112 2.28, C111 2.33"}, "bader_charges_e": {"N110": -1.66, "Ru124": 0.71}, "gap_eV": {"r²SCAN+rVV10": 2.34, "HSE06-D3(BJ)": 3.48}, "dipole_e_Å": 0.06}]}], "rates": {"celsius": [150, 250, 350], "gas_pressure_Pa": 10, "log10_collisions_with_a_site_per_second": [4.2, 4.1, 4.1], "the_whole_molecule": {"vibrations": "estimated", "entropy_of_adsorption_J_per_mol_K_at_250_C_and_1_bar": -198, "desorption": {"log10_prefactor_per_second_at_250_C": 18.2, "arrhenius_activation_energy_eV_at_250_C": {"r²SCAN+rVV10": 0.85, "rev-vdW-DF2": 0.74, "optB88-vdW": 1.11, "HSE06-D3(BJ)": 0.94, "ωB97M-V": 0.97}, "log10_rate_constant_per_second": {"r²SCAN+rVV10": [8.1, 10.0, 11.3], "rev-vdW-DF2": [9.4, 11.1, 12.2], "optB88-vdW": [5.0, 7.6, 9.3], "HSE06-D3(BJ)": [7.0, 9.1, 10.6], "ωB97M-V": [6.6, 8.9, 10.4], "spread": [4.4, 3.5, 2.9]}}, "log10_share_of_sites_taken_if_it_did_not_react": {"r²SCAN+rVV10": [-3.9, -5.9, -7.2], "rev-vdW-DF2": [-5.2, -7.0, -8.1], "optB88-vdW": [-0.9, -3.4, -5.2], "HSE06-D3(BJ)": [-2.8, -5.0, -6.5], "ωB97M-V": [-2.5, -4.7, -6.3], "spread": [4.3, 3.6, 2.9]}}, "reactions": [{"equation": "Ru(EtCp)₂ → RuC₁₄H₁₇* + H*", "note": "By r²SCAN+rVV10 at 150 °C its product mostly falls back, so its rate rests on the assumed further step, and would be higher if that is quicker.", "vibrations": "estimated", "over_its_transition_state_from_the_bound_molecule": {"log10_prefactor_per_second_at_250_C": 13.1, "arrhenius_activation_energy_eV_at_250_C": {"r²SCAN+rVV10": 2.27, "rev-vdW-DF2": 2.08, "optB88-vdW": 2.22, "HSE06-D3(BJ)": 2.38, "ωB97M-V": 2.54}, "log10_rate_constant_per_second": {"r²SCAN+rVV10": [-13.8, -8.7, -5.2], "rev-vdW-DF2": [-11.7, -6.9, -3.7], "optB88-vdW": [-13.3, -8.2, -4.8], "HSE06-D3(BJ)": [-15.2, -9.8, -6.1], "ωB97M-V": [-17.0, -11.3, -7.4], "spread": [5.3, 4.4, 3.7]}}, "log10_reverse_rate_constant_per_second": {"r²SCAN+rVV10": [1.7, 3.8, 5.3], "rev-vdW-DF2": [3.1, 5.0, 6.3], "optB88-vdW": [2.2, 4.2, 5.6], "HSE06-D3(BJ)": [0.5, 2.9, 4.5], "ωB97M-V": [-1.1, 1.6, 3.4], "spread": [4.2, 3.4, 2.9]}, "log10_rate_of_first_reaching_its_product_per_site_per_second": {"r²SCAN+rVV10": [-17.7, -14.6, -12.4], "rev-vdW-DF2": [-16.9, -13.9, -11.8], "optB88-vdW": [-14.2, -11.7, -10.0], "HSE06-D3(BJ)": [-18.0, -14.8, -12.6], "ωB97M-V": [-19.5, -16.0, -13.6], "spread": [5.3, 4.3, 3.6]}, "log10_rate_per_site_per_second_if_it_were_the_only_reaction": {"r²SCAN+rVV10": [-19.4, -18.4, -17.7], "rev-vdW-DF2": [-20.0, -18.9, -18.1], "optB88-vdW": [-16.3, -15.9, -15.6], "HSE06-D3(BJ)": [-18.6, -17.7, -17.1], "ωB97M-V": [-19.5, -17.6, -17.0], "spread": [3.7, 3.0, 2.5]}}, {"equation": "[C₆H₅N]H* + Ru(EtCp)₂ → [C₆H₅N]Ru(EtCp)* + EtCpH, where the inhibitor's group is in square brackets", "vibrations": "estimated", "over_its_transition_state_from_the_bound_molecule": {"log10_prefactor_per_second_at_250_C": 12.7, "arrhenius_activation_energy_eV_at_250_C": {"r²SCAN+rVV10": 2.73, "rev-vdW-DF2": 2.67, "optB88-vdW": 2.7, "HSE06-D3(BJ)": 3.01, "ωB97M-V": 3.14}, "log10_rate_constant_per_second": {"r²SCAN+rVV10": [-19.8, -13.6, -9.4], "rev-vdW-DF2": [-19.1, -13.0, -8.9], "optB88-vdW": [-19.4, -13.3, -9.1], "HSE06-D3(BJ)": [-23.1, -16.3, -11.6], "ωB97M-V": [-24.7, -17.5, -12.7], "spread": [5.6, 4.5, 3.8]}}, "log10_reverse_rate_constant_per_second": {"r²SCAN+rVV10": [2.1, 4.1, 5.5], "rev-vdW-DF2": [2.2, 4.2, 5.6], "optB88-vdW": [1.8, 3.9, 5.3], "HSE06-D3(BJ)": [2.6, 4.5, 5.9], "ωB97M-V": [1.3, 3.5, 4.9], "spread": [1.3, 1.0, 1.0]}, "desorption_of_its_by_product": {"log10_prefactor_per_second_at_250_C": 18.5, "arrhenius_activation_energy_eV_at_250_C": {"r²SCAN+rVV10": 0.88, "rev-vdW-DF2": 0.78, "optB88-vdW": 0.96, "HSE06-D3(BJ)": 0.74, "ωB97M-V": 0.82}, "log10_rate_constant_per_second": {"r²SCAN+rVV10": [8.0, 10.1, 11.4], "rev-vdW-DF2": [9.2, 11.0, 12.2], "optB88-vdW": [7.1, 9.3, 10.8], "HSE06-D3(BJ)": [9.7, 11.4, 12.5], "ωB97M-V": [8.8, 10.6, 11.9], "spread": [2.6, 2.1, 1.7]}}, "log10_chance_that_a_colliding_molecule_reacts_before_it_leaves": {"r²SCAN+rVV10": [-27.9, -23.7, -20.7], "rev-vdW-DF2": [-28.5, -24.1, -21.1], "optB88-vdW": [-24.4, -20.9, -18.4], "HSE06-D3(BJ)": [-30.1, -25.4, -22.2], "ωB97M-V": [-31.3, -26.4, -23.0], "spread": [6.9, 5.5, 4.6]}, "log10_rate_per_site_per_second_if_it_were_the_only_reaction": {"r²SCAN+rVV10": [-23.7, -19.5, -16.6], "rev-vdW-DF2": [-24.3, -20.0, -17.0], "optB88-vdW": [-20.3, -16.7, -14.3], "HSE06-D3(BJ)": [-25.9, -21.3, -18.1], "ωB97M-V": [-27.1, -22.3, -18.9], "spread": [6.8, 5.6, 4.6]}}]}}, "on_the_layer_with_one_molecule_missing": {"the_layer_alone": {"room_above_the_roomiest_site_Å": 6.0, "gap_eV": {"r²SCAN+rVV10": 3.67, "HSE06-D3(BJ)": 4.34}, "band_edges_from_the_vacuum_eV": {"r²SCAN+rVV10": {"highest_filled": -5.59, "lowest_empty": -1.91}, "HSE06-D3(BJ)": {"highest_filled": -6.03, "lowest_empty": -1.69}}, "dipole_e_Å": -0.37}, "binding": {"doubts": ["Some of these results are doubtful; see the notes after them."], "value": {"quantity": "adsorption energy of the whole precursor, which is negative where it binds", "eV": {"r²SCAN+rVV10": -1.11, "HSE06-D3(BJ)": -1.24, "optB88-vdW": -1.39, "rev-vdW-DF2": -1.0, "ωB97M-V": -1.21}, "agreement": "The slab's 5 methods with dispersion agree on the sign, and span 0.39 eV, or 35% of r²SCAN+rVV10's value."}, "held_by": "no bond or hydrogen bond, going by distances", "shortest_distances_Å": {"its C to the face's H": 2.11}, "height_of_its_Ru_above_the_undisturbed_layer's_highest_heavy_atom_Å": 0.8, "bader_charge_of_the_bound_molecule_e": 0.04, "notes_on_the_results": {"doubts": ["The bound precursor comes within 2.7 Å of its periodic image, so its energy includes that contact."]}}, "reactions": [{"sort": "a reaction in which the face's O–Si bond parts", "equation": "Ru(EtCp)₂ → RuC₁₄H₁₇* + H*", "outcome": "DFT converged a saddle, which in the learned potential leads from the whole precursor to the products. On the way in between the inhibitors, the potential found no hump that lay above both its own top of the reaction and a level 1.1 eV under the gas.", "doubts": ["Some of these results are doubtful; see the notes after them."], "values": [{"quantity": "energy of the saddle, from the layer and the gas apart", "eV": {"r²SCAN+rVV10": -0.44, "HSE06-D3(BJ)": -0.44, "optB88-vdW": -0.67, "rev-vdW-DF2": -0.38, "ωB97M-V": -0.3}, "agreement": "The slab's 5 methods with dispersion agree on the sign, and span 0.37 eV, or 84% of r²SCAN+rVV10's value."}, {"quantity": "barrier, from the bound precursor to the saddle", "eV": {"r²SCAN+rVV10": 0.66, "HSE06-D3(BJ)": 0.8, "optB88-vdW": 0.72, "rev-vdW-DF2": 0.62, "ωB97M-V": 0.91}, "agreement": "The slab's 5 methods with dispersion span 0.29 eV, or 44% of r²SCAN+rVV10's value."}, {"quantity": "reaction energy with all the products on the surface, from the layer and the gas apart", "eV": {"r²SCAN+rVV10": -2.12, "HSE06-D3(BJ)": -2.28, "optB88-vdW": -2.23, "rev-vdW-DF2": -1.95, "ωB97M-V": -2.17}, "agreement": "The slab's 5 methods with dispersion agree on the sign, and span 0.33 eV, or 16% of r²SCAN+rVV10's value."}], "states": [{"state": "the reaction's top", "energy_eV": -0.44, "lengths_Å": {"H126–O66": 2.2, "C117–Si71": 1.92, "O66–Si71": 2.46, "C117–H126": 1.11}, "height_of_its_Ru_above_the_undisturbed_layer's_highest_heavy_atom_Å": 1.1, "bonded_neighbours_Å": {"O66": "Si57 1.59", "Si71": "O65 1.64, O90 1.67, O78 1.68, C117 1.92", "C117": "H126 1.11, C111 1.48, C116 1.49, Si71 1.92, Ru110 2.21", "H126": "C117 1.11"}, "bader_charges_e": {"O66": -1.58, "Si71": 3.24, "C117": -0.67, "H126": 0.15}, "gap_eV": {"r²SCAN+rVV10": 1.81, "HSE06-D3(BJ)": 2.64}, "dipole_e_Å": 0.71}, {"state": "the products on the surface", "energy_eV": -2.12, "lengths_Å": {"H126–O66": 0.97, "C117–Si71": 1.83, "O66–Si71": 3.52, "C117–H126": 2.96}, "height_of_its_Ru_above_the_undisturbed_layer's_highest_heavy_atom_Å": 0.8, "bonded_neighbours_Å": {"O66": "H126 0.97, Si57 1.63", "Si71": "O78 1.64, O65 1.65, O90 1.68, C117 1.83", "C117": "C111 1.44, C116 1.45, Si71 1.83, Ru110 2.19", "H126": "O66 0.97"}, "bader_charges_e": {"O66": -1.47, "Si71": 3.25, "C117": -0.86, "H126": 0.62}, "gap_eV": {"r²SCAN+rVV10": 3.65, "HSE06-D3(BJ)": 4.63}, "dipole_e_Å": 0.07}], "positions_Å": {"the reaction's top": "Si57 11.51 10.44 12.90; O65 9.98 13.30 13.46; O66 10.40 10.68 14.01; Si71 8.99 12.61 14.56; O78 8.17 14.00 15.04; O90 7.69 11.56 14.56; Ru110 11.34 11.90 17.89; C111 9.52 12.94 17.38; C112 10.43 13.95 17.76; C113 10.18 15.00 18.79; C114 9.31 16.12 18.21; C115 11.58 13.86 16.90; C116 11.40 12.83 15.97; C117 10.02 12.27 16.15; H118 8.55 12.77 17.81; H119 9.67 14.55 19.65; H120 11.13 15.41 19.14; H121 9.08 16.87 18.97; H122 8.37 15.72 17.82; H123 9.81 16.62 17.38; H124 12.45 14.49 16.98; H125 12.05 12.55 15.15; H126 9.97 11.16 16.11; C127 11.16 10.68 19.71; C128 11.42 9.82 18.61; C129 10.54 8.71 18.10; C130 9.06 8.86 18.42; C131 12.69 10.20 18.05; C132 13.20 11.29 18.80; C133 12.24 11.61 19.82; H134 10.27 10.67 20.33; H135 10.69 8.63 17.02; H136 10.93 7.77 18.52; H137 8.65 9.76 17.96; H138 8.88 8.91 19.49; H139 8.51 8.01 18.02; H140 13.16 9.73 17.20; H141 14.13 11.80 18.63; H142 12.33 12.39 20.55"}, "notes_on_the_results": {"doubts": ["Its saddle is so flat that the precursor's and the reacting atoms' vibrations show no unstable mode, so it may be only a shoulder."]}}, {"sort": "an attack at the inhibitor's own N–H", "equation": "[C₆H₅N]H* + Ru(EtCp)₂ → [C₆H₅N]Ru(EtCp)* + EtCpH", "outcome": "DFT converged a saddle, which in the learned potential leads from the whole precursor to the products. On the way in between the inhibitors, the potential found no hump that lay above both its own top of the reaction and a level 1.1 eV under the gas.", "values": [{"quantity": "energy of the saddle, from the layer and the gas apart", "eV": {"r²SCAN+rVV10": 1.78, "HSE06-D3(BJ)": 1.95, "optB88-vdW": 1.53, "rev-vdW-DF2": 1.82, "ωB97M-V": 2.09}, "agreement": "The slab's 5 methods with dispersion agree on the sign, and span 0.56 eV, or 31% of r²SCAN+rVV10's value."}, {"quantity": "barrier, from the bound precursor to the saddle", "eV": {"r²SCAN+rVV10": 2.89, "HSE06-D3(BJ)": 3.18, "optB88-vdW": 2.92, "rev-vdW-DF2": 2.82, "ωB97M-V": 3.3}, "agreement": "The slab's 5 methods with dispersion span 0.48 eV, or 17% of r²SCAN+rVV10's value."}, {"quantity": "reaction energy with all the products on the surface, from the layer and the gas apart", "eV": {"r²SCAN+rVV10": 0.72, "HSE06-D3(BJ)": 0.94, "optB88-vdW": 0.46, "rev-vdW-DF2": 0.77, "ωB97M-V": 0.95}, "agreement": "The slab's 5 methods with dispersion agree on the sign, and span 0.49 eV, or 68% of r²SCAN+rVV10's value."}, {"quantity": "reaction energy with its last product in the gas, from the layer and the gas apart", "eV": {"r²SCAN+rVV10": 2.05, "HSE06-D3(BJ)": 2.11, "optB88-vdW": 1.81, "rev-vdW-DF2": 1.97, "ωB97M-V": 2.2}, "agreement": "The slab's 5 methods with dispersion agree on the sign, and span 0.39 eV, or 19% of r²SCAN+rVV10's value."}], "states": [{"state": "the reaction's top", "energy_eV": 1.78, "lengths_Å": {"H103–C111": 1.4, "Ru110–N96": 2.28, "N96–H103": 1.3, "Ru110–C111": 2.98, "Ru110–C112": 3.01, "Ru110–C115": 2.45, "Ru110–C116": 2.16, "Ru110–C117": 2.42}, "height_of_its_Ru_above_the_undisturbed_layer's_highest_heavy_atom_Å": 1.3, "bonded_neighbours_Å": {"N96": "H103 1.30, C97 1.43, Si72 1.74, Ru110 2.28", "H103": "N96 1.30, C111 1.40", "Ru110": "8 C at 2.14 to 2.45, N96 2.28", "C111": "H118 1.08, H103 1.40, C112 1.43, C117 1.47"}, "bader_charges_e": {"N96": -1.6, "H103": 0.35, "Ru110": 0.75, "C111": -0.17}, "gap_eV": {"r²SCAN+rVV10": 2.48, "HSE06-D3(BJ)": 3.52}, "dipole_e_Å": -0.06}, {"state": "the products on the surface", "energy_eV": 0.72, "lengths_Å": {"H103–C111": 1.09, "Ru110–N96": 2.22, "N96–H103": 2.46, "Ru110–C111": 2.78, "Ru110–C112": 2.34, "Ru110–C115": 2.17, "Ru110–C116": 2.14, "Ru110–C117": 2.25}, "height_of_its_Ru_above_the_undisturbed_layer's_highest_heavy_atom_Å": 1.2, "bonded_neighbours_Å": {"N96": "C97 1.39, Si72 1.70, Ru110 2.22", "H103": "C111 1.09", "Ru110": "9 C at 2.14 to 2.34, N96 2.22", "C111": "H103 1.09, H118 1.10, C112 1.51, C117 1.51"}, "bader_charges_e": {"N96": -1.67, "H103": 0.02, "Ru110": 0.86, "C111": 0.07}, "gap_eV": {"r²SCAN+rVV10": 2.55, "HSE06-D3(BJ)": 3.47}, "dipole_e_Å": 0.43}, {"state": "the surface without what leaves", "energy_eV": 2.05, "lengths_Å": {"Ru110–N96": 2.02}, "height_of_its_Ru_above_the_undisturbed_layer's_highest_heavy_atom_Å": 0.9, "bonded_neighbours_Å": {"N96": "C97 1.37, Si72 1.68, Ru110 2.02", "Ru110": "N96 2.02, C131 2.09, C128 2.13, C132 2.13, C133 2.13, C127 2.17, C98 2.29, C97 2.32"}, "bader_charges_e": {"N96": -1.68, "Ru110": 0.72}, "gap_eV": {"r²SCAN+rVV10": 2.35, "HSE06-D3(BJ)": 3.48}, "dipole_e_Å": -0.13}]}], "rates": {"celsius": [150, 250, 350], "gas_pressure_Pa": 10, "log10_collisions_with_a_site_per_second": [4.2, 4.1, 4.1], "the_whole_molecule": {"vibrations": "estimated", "entropy_of_adsorption_J_per_mol_K_at_250_C_and_1_bar": -198, "desorption": {"log10_prefactor_per_second_at_250_C": 18.2, "arrhenius_activation_energy_eV_at_250_C": {"r²SCAN+rVV10": 1.0, "rev-vdW-DF2": 0.89, "optB88-vdW": 1.28, "HSE06-D3(BJ)": 1.12, "ωB97M-V": 1.1}, "log10_rate_constant_per_second": {"r²SCAN+rVV10": [6.4, 8.6, 10.2], "rev-vdW-DF2": [7.6, 9.7, 11.0], "optB88-vdW": [3.0, 5.9, 7.9], "HSE06-D3(BJ)": [4.8, 7.4, 9.1], "ωB97M-V": [5.2, 7.7, 9.4], "spread": [4.6, 3.8, 3.1]}}, "log10_share_of_sites_taken_if_it_did_not_react": {"r²SCAN+rVV10": [-2.2, -4.5, -6.1], "rev-vdW-DF2": [-3.4, -5.5, -6.9], "optB88-vdW": [0.0, -1.8, -3.8], "HSE06-D3(BJ)": [-0.7, -3.3, -5.0], "ωB97M-V": [-1.0, -3.6, -5.3], "spread": [3.4, 3.7, 3.1]}}, "reactions": [{"equation": "Ru(EtCp)₂ → RuC₁₄H₁₇* + H*", "vibrations": "estimated", "over_its_transition_state_from_the_bound_molecule": {"log10_prefactor_per_second_at_250_C": 13.2, "arrhenius_activation_energy_eV_at_250_C": {"r²SCAN+rVV10": 0.63, "rev-vdW-DF2": 0.59, "optB88-vdW": 0.69, "HSE06-D3(BJ)": 0.77, "ωB97M-V": 0.87}, "log10_rate_constant_per_second": {"r²SCAN+rVV10": [5.7, 7.1, 8.1], "rev-vdW-DF2": [6.2, 7.5, 8.4], "optB88-vdW": [5.0, 6.5, 7.6], "HSE06-D3(BJ)": [4.0, 5.8, 7.0], "ωB97M-V": [2.8, 4.8, 6.1], "spread": [3.4, 2.7, 2.3]}}, "log10_reverse_rate_constant_per_second": {"r²SCAN+rVV10": [-7.3, -3.5, -0.9], "rev-vdW-DF2": [-6.0, -2.4, 0.0], "optB88-vdW": [-5.9, -2.4, 0.0], "HSE06-D3(BJ)": [-9.3, -5.1, -2.3], "ωB97M-V": [-9.5, -5.3, -2.4], "spread": [3.6, 2.9, 2.4]}, "log10_chance_that_a_colliding_molecule_reacts_before_it_leaves": {"r²SCAN+rVV10": [-0.8, -1.6, -2.1], "rev-vdW-DF2": [-1.5, -2.2, -2.9], "optB88-vdW": [0.0, -0.1, -0.7], "HSE06-D3(BJ)": [-0.9, -1.7, -2.2], "ωB97M-V": [-2.4, -2.9, -3.2], "spread": [2.4, 2.8, 2.5]}, "log10_rate_per_site_per_second_if_it_were_the_only_reaction": {"r²SCAN+rVV10": [3.4, 2.6, 2.0], "rev-vdW-DF2": [2.7, 2.0, 1.2], "optB88-vdW": [4.1, 4.0, 3.4], "HSE06-D3(BJ)": [3.2, 2.5, 1.9], "ωB97M-V": [1.8, 1.2, 0.9], "spread": [2.3, 2.8, 2.5]}}, {"equation": "[C₆H₅N]H* + Ru(EtCp)₂ → [C₆H₅N]Ru(EtCp)* + EtCpH, where the inhibitor's group is in square brackets", "vibrations": "estimated", "over_its_transition_state_from_the_bound_molecule": {"log10_prefactor_per_second_at_250_C": 13.3, "log10_rate_constant_per_second": {"r²SCAN+rVV10": [-19.4, -13.2, -8.9], "rev-vdW-DF2": [-18.6, -12.5, -8.3], "optB88-vdW": [-19.8, -13.5, -9.2], "HSE06-D3(BJ)": [-22.9, -16.0, -11.3], "ωB97M-V": [-24.3, -17.1, -12.2], "spread": [5.7, 4.6, 3.9]}}, "log10_rate_per_site_per_second_if_it_were_the_only_reaction": {"r²SCAN+rVV10": [-21.6, -17.7, -15.0], "rev-vdW-DF2": [-22.0, -18.0, -15.3], "optB88-vdW": [-19.8, -15.3, -12.9], "HSE06-D3(BJ)": [-23.6, -19.2, -16.3], "ωB97M-V": [-25.3, -20.7, -17.5], "spread": [5.5, 5.4, 4.6]}}]}}, "run_times": ["annealing of the layer with the learned potential PET-MAD and D3(BJ), 2 runs (109 to 123 atoms): 240 to 829 s each on 16 vCPUs (AMD EPYC, Intel Xeon).", "search for the precursor's poses on the layer with the learned potential PET-MAD and D3(BJ), 2 runs (142 to 156 atoms): 887 to 1,020 s each on 16 vCPUs (AMD EPYC).", "search for the precursor's reaction in the layer with the learned potential PET-MAD and D3(BJ), 4 runs (142 to 156 atoms): 2,818 to 3,551 s each on 16 vCPUs (AMD EPYC).", "r²SCAN+rVV10 relaxation of a molecule in the DFT code, with the learned potential PET-MAD choosing the steps, 2 runs (33 atoms): 48 to 336 s each on 16 vCPUs (AMD EPYC).", "r²SCAN+rVV10 single point of a molecule in the DFT code, with a search for lower electronic states (33 atoms): 36 s on 16 vCPUs (AMD EPYC).", "r²SCAN+rVV10 relaxation, with the learned potential PET-MAD choosing the steps, 18 runs (109 to 156 atoms): 19 to 456 s each on 16 vCPUs (AMD EPYC, Intel Xeon).", "anneals by molecular dynamics, and relaxations with a learned potential, and not DFT, 8 runs (142 to 156 atoms): 47 to 147 s each on one shared H100.", "r²SCAN+rVV10 single point, with a search for lower electronic states, 14 runs (109 to 156 atoms): 94 to 505 s each on 16 vCPUs (AMD EPYC, Intel Xeon).", "r²SCAN+rVV10 search for a saddle in the DFT code, with the learned potential PET-MAD choosing the steps, 7 runs (142 to 156 atoms): 118 to 318 s each on 16 vCPUs (AMD EPYC, Intel Xeon).", "r²SCAN+rVV10 relaxation of a molecule in the DFT code, with the learned potential PET-MAD choosing the steps (17 atoms): 26 s on 8 vCPUs (AMD EPYC).", "r²SCAN+rVV10 single point of a molecule in the DFT code, with a search for lower electronic states (17 atoms): 52 s on 8 vCPUs (AMD EPYC).", "rev-vdW-DF2 single point, with a search for lower electronic states, 2 runs (109 to 123 atoms): 39 to 114 s each on 16 vCPUs (AMD EPYC, Intel Xeon).", "optB88-vdW single point, with a search for lower electronic states, 2 runs (109 to 123 atoms): 41 to 146 s each on 16 vCPUs (AMD EPYC, Intel Xeon).", "HSE06-D3(BJ) single point, with a search for lower electronic states, 2 runs (109 to 123 atoms): 609 to 650 s each on 16 vCPUs (Intel Xeon).", "ωB97M-V single point, with a search for lower electronic states, 2 runs (109 to 123 atoms): 443 to 1,648 s each on 16 vCPUs (AMD EPYC, Intel Xeon).", "rev-vdW-DF2 single point of a molecule in the DFT code, with a search for lower electronic states (33 atoms): 32 s on 16 vCPUs (AMD EPYC).", "optB88-vdW single point of a molecule in the DFT code, with a search for lower electronic states (33 atoms): 22 s on 16 vCPUs (AMD EPYC).", "HSE06-D3(BJ) single point of a molecule in the DFT code, with a search for lower electronic states (33 atoms): 10 s on one H200.", "ωB97M-V single point of a molecule in the DFT code, with a search for lower electronic states (33 atoms): 20 s on one H200.", "rev-vdW-DF2 single point of a molecule in the DFT code, with a search for lower electronic states (17 atoms): 24 s on 8 vCPUs (AMD EPYC).", "optB88-vdW single point of a molecule in the DFT code, with a search for lower electronic states (17 atoms): 18 s on 8 vCPUs (AMD EPYC).", "HSE06-D3(BJ) single point of a molecule in the DFT code, with a search for lower electronic states (17 atoms): 34 s on 8 vCPUs (AMD EPYC).", "ωB97M-V single point of a molecule in the DFT code, with a search for lower electronic states (17 atoms): 67 s on 8 vCPUs (AMD EPYC).", "rev-vdW-DF2 single points on 6 structures in the DFT code, with a search for lower electronic states, 2 runs (142 to 156 atoms): 297 to 779 s each on 16 vCPUs (AMD EPYC, Intel Xeon).", "optB88-vdW single points on 6 structures in the DFT code, with a search for lower electronic states, 2 runs (142 to 156 atoms): 296 to 799 s each on 16 vCPUs (AMD EPYC, Intel Xeon).", "HSE06-D3(BJ) single points on 6 structures in the DFT code, with a search for lower electronic states, 2 runs (142 to 156 atoms): 1,399 to 1,423 s each on 16 vCPUs (AMD EPYC).", "a run of the DFT code that needed more memory, 2 runs (142 to 156 atoms): 2,538 to 10,482 s each on 16 vCPUs (AMD EPYC, Intel Xeon).", "ωB97M-V single points on 6 structures in the DFT code, with a search for lower electronic states, 2 runs (142 to 156 atoms): 2,892 to 9,395 s each on 32 vCPUs (AMD EPYC, Intel Xeon).", "r²SCAN+rVV10 force constants by finite differences in the DFT code, 5 runs (33 to 142 atoms): 506 to 1,749 s each on 16 vCPUs (AMD EPYC, Intel Xeon)."]}